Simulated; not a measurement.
{"formula": "SnICl", "space_group": "Pnma", "property": "infrared spectrum", "method": {"name": "r²SCAN+rVV10, from the harmonic vibrations at Γ and the Born charges, with the response to a field in r²SCAN", "program": "dft", "known_error": "In our tests of r²SCAN on 200 measured infrared and Raman lines of 41 crystals, half of the frequencies were within 1.6% and nine in ten within 7%, soft ones worst, but no intensity was compared with a measurement."}, "notes": ["By symmetry, the optical modes are 6Ag + 3B1g + 6B2g + 3B3g, seen in Raman spectra alone; 5B1u + 2B2u + 5B3u, seen in infrared spectra alone; and 3Au, seen in neither.", "Only a few kinds of bond are examined in naming a mode's motion, so it may also stretch others.", "The lines are at their harmonic, transverse frequencies. Stability away from Γ wasn't calculated. Intensities are areas, averaged over directions and for a mole of the formula as it's written. A relative one has the largest as 100, and is null where symmetry forbids the line. Brackets give the direction of the field that is absorbed. Only the main shares of the kinetic energy are given.", "The values leave out spin–orbit coupling.", "The remaining notes are on the crystal's structure and ground state.", "The gap of a halide in r²SCAN+rVV10 is typically 25 to 35% too narrow, by our tests.", "With spin–orbit coupling a gap in r²SCAN+rVV10 is usually too narrow, so it needn't be nearer the real one than the gap without."], "values": {"infrared_active_lines": 12, "strongest_line_cm-1": 46, "its_intensity_km_per_mol": 310, "total_intensity_km_per_mol": 743, "highest_polar_longitudinal_frequency_cm-1": 248, "lines": [{"frequency_cm-1": 21, "symmetry": "B1g", "relative_intensity": null, "raman_active": true, "kinetic_energy": "Sn 90%"}, {"frequency_cm-1": 30, "symmetry": "B3u (∥ a)", "relative_intensity": 0, "raman_active": false, "kinetic_energy": "I 45%, Sn 45%"}, {"frequency_cm-1": 30, "symmetry": "Au", "relative_intensity": null, "raman_active": false, "kinetic_energy": "Sn 84%"}, {"frequency_cm-1": 31, "symmetry": "B3g", "relative_intensity": null, "raman_active": true, "kinetic_energy": "Sn 90%"}, {"frequency_cm-1": 33, "symmetry": "Ag", "relative_intensity": null, "raman_active": true, "kinetic_energy": "I 60%, Sn 38%"}, {"frequency_cm-1": 44, "symmetry": "B1u (∥ c)", "relative_intensity": 13, "raman_active": false, "kinetic_energy": "Sn 67%, I 18%, Cl 16%"}, {"frequency_cm-1": 46, "symmetry": "B2u (∥ b)", "relative_intensity": 100, "raman_active": false, "kinetic_energy": "Sn 58%, I 30%"}, {"frequency_cm-1": 51, "symmetry": "B2g", "relative_intensity": null, "raman_active": true, "kinetic_energy": "I 82%"}, {"frequency_cm-1": 58, "symmetry": "Ag", "relative_intensity": null, "raman_active": true, "kinetic_energy": "I 70%, Sn 29%"}, {"frequency_cm-1": 60, "symmetry": "B2g", "relative_intensity": null, "raman_active": true, "kinetic_energy": "I 66%, Sn 34%"}, {"frequency_cm-1": 61, "symmetry": "B1u (∥ c)", "relative_intensity": 0, "raman_active": false, "kinetic_energy": "I 85%"}, {"frequency_cm-1": 69, "symmetry": "B3u (∥ a)", "relative_intensity": 4, "raman_active": false, "kinetic_energy": "I 58%, Sn 38%"}, {"frequency_cm-1": 69, "symmetry": "Au", "relative_intensity": null, "raman_active": false, "kinetic_energy": "I 69%, Sn 16%"}, {"frequency_cm-1": 79, "symmetry": "B1g", "relative_intensity": null, "raman_active": true, "kinetic_energy": "I 90%"}, {"frequency_cm-1": 86, "symmetry": "B3g", "relative_intensity": null, "raman_active": true, "kinetic_energy": "I 89%"}, {"frequency_cm-1": 90, "symmetry": "Ag", "relative_intensity": null, "raman_active": true, "kinetic_energy": "Sn 82%"}, {"frequency_cm-1": 106, "symmetry": "B2g", "relative_intensity": null, "raman_active": true, "kinetic_energy": "Sn 85%"}, {"frequency_cm-1": 114, "symmetry": "B3u (∥ a)", "relative_intensity": 1, "raman_active": false, "kinetic_energy": "I 51%, Sn 31%, Cl 19%"}, {"frequency_cm-1": 114, "symmetry": "Au", "relative_intensity": null, "raman_active": false, "kinetic_energy": "Cl 84%, I 16%", "motion": "stretches Sn–Cl"}, {"frequency_cm-1": 115, "symmetry": "B1u (∥ c)", "relative_intensity": 21, "raman_active": false, "kinetic_energy": "Sn 47%, I 40%"}, {"frequency_cm-1": 116, "symmetry": "Ag", "relative_intensity": null, "raman_active": true, "kinetic_energy": "I 55%, Sn 42%"}, {"frequency_cm-1": 120, "symmetry": "B2u (∥ b)", "relative_intensity": 7, "raman_active": false, "kinetic_energy": "Cl 75%, I 25%", "motion": "stretches Sn–Cl"}, {"frequency_cm-1": 136, "symmetry": "B1u (∥ c)", "relative_intensity": 31, "raman_active": false, "kinetic_energy": "Cl 82%", "motion": "stretches Sn–Cl"}, {"frequency_cm-1": 137, "symmetry": "B2g", "relative_intensity": null, "raman_active": true, "kinetic_energy": "Sn 50%, I 35%, Cl 15%"}, {"frequency_cm-1": 142, "symmetry": "Ag", "relative_intensity": null, "raman_active": true, "kinetic_energy": "Cl 95%", "motion": "stretches Sn–Cl"}, {"frequency_cm-1": 150, "symmetry": "B2g", "relative_intensity": null, "raman_active": true, "kinetic_energy": "Cl 80%"}, {"frequency_cm-1": 150, "symmetry": "B1g", "relative_intensity": null, "raman_active": true, "kinetic_energy": "Cl 99%", "motion": "stretches Sn–Cl"}, {"frequency_cm-1": 152, "symmetry": "B3g", "relative_intensity": null, "raman_active": true, "kinetic_energy": "Cl 99%", "motion": "stretches Sn–Cl"}, {"frequency_cm-1": 154, "symmetry": "B3u (∥ a)", "relative_intensity": 12, "raman_active": false, "kinetic_energy": "Cl 70%, Sn 29%", "motion": "stretches Sn–Cl"}, {"frequency_cm-1": 212, "symmetry": "Ag", "relative_intensity": null, "raman_active": true, "kinetic_energy": "Cl 91%", "motion": "stretches Sn–Cl"}, {"frequency_cm-1": 217, "symmetry": "B1u (∥ c)", "relative_intensity": 18, "raman_active": false, "kinetic_energy": "Cl 77%, Sn 19%", "motion": "stretches Sn–Cl"}, {"frequency_cm-1": 219, "symmetry": "B2g", "relative_intensity": null, "raman_active": true, "kinetic_energy": "Cl 88%", "motion": "stretches Sn–Cl"}, {"frequency_cm-1": 223, "symmetry": "B3u (∥ a)", "relative_intensity": 34, "raman_active": false, "kinetic_energy": "Cl 84%, Sn 16%", "motion": "stretches Sn–Cl"}]}, "structure": {"cell": {"a": 8.525, "b": 4.384, "c": 10.139}, "sites": [["Sn", "4c", 0.1422, 0.25, 0.1489], ["I", "4c", 0.4901, 0.25, 0.83], ["Cl", "4c", 0.357, 0.25, 0.4466]], "relaxed_in": "r²SCAN+rVV10", "starting_structure": "a calculated one from the Materials Project"}, "ground_state": {"method": "r²SCAN+rVV10", "program": "dft", "energy_above_hull_meV_per_atom": 0, "magnetic_order": "none"}, "notes_on_the_results": {"notes": ["The Born charges, as means over directions and each element's atoms, are 3.57 for Sn, −1.65 for I and −1.93 for Cl. A line's dipole needn't follow from the mean Born charges, since their principal values run from 2.59 to 4.58 for Sn, from −2.64 to −0.55 for I and from −2.51 to −1.32 for Cl."]}, "run_times": {"this_property": ["r²SCAN+rVV10 finite-difference Γ-point phonons with their ground state (12 atoms, 40 k-points): 38 s on 16 vCPUs (AMD EPYC).", "r²SCAN DFPT permittivity and Born charges with their ground state (12 atoms, 40 k-points, further k-points of its own for the field's response): 27 s on 16 vCPUs (AMD EPYC).", "Together these used 17 vCPU-minutes."]}}